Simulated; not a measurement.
{"material": "amorphous Sr₀.₇Si₀.₃O₁.₃ on GaN", "family": "amorphous insulators on GaN and silicon carbide", "design": {"channel": "GaN", "host": "Sr", "guest": "Si", "share": 0.3, "nitrogen": 0}, "what": "one periodic stack of amorphous Sr₀.₇Si₀.₃O₁.₃ and GaN(0001), with two interfaces", "formula": "Ga120Sr35H18N120O74Si15", "method": "Quenched from the melt with the learned potential PET-MAD, and partly relaxed in r²SCAN with the channel's inner planes held. The barriers use this stack's line-up, HSE06 edges for the channel, and dielectric-dependent PBE0 edges for the vibrating glass. The channel is two mirrored halves, whose backs are capped with hydrogen and face each other across a gap.", "check_against_measurements": {"summary": "Barriers for holes were compared with 18 photoemission values from three groups, mostly of simple oxides on GaN. A change of insulator within one group's values was 0.63 eV off, against 1.03 eV for predicting no change, but among the metal oxides alone it was hardly better than predicting no change. Barriers for electrons failed the same check (1.6 eV off, no better than no change), and oxynitrides, the interface's own dipole and the other properties are unchecked.", "properties": {"barrier for holes": {"bar": "missed, with an error in a change of 0.63 eV, where 0.5 was allowed and predicting no change gives 1.03", "least_change_taken_as_resolved": "0.65 eV"}}, "failed": {"barrier for electrons": "an error in a change of 1.63 eV, against a bar of 0.50 and 1.60 for predicting no change"}}, "known_limit": "Against 12 measured cases on GaN and SiC, ten of this method's conduction edges were within about 0.8 eV, as often high as low. MgO's was about 3 eV too low, and that of an oxide of Al and Ti 1.5 eV too high. So a change in the barrier for electrons between insulators was no better than predicting none.", "caveats": ["By our own rule, a cell is partly crystallised if its cations' strongest Bragg peak is over half a perfect crystal's. Glassy ones have 0.15 to 0.4 of it, and some lie between.", "The hybrid's gaps of these glasses can miss those of real films by about 2 eV either way. Silica's is 9.9 eV against a measured 8.9 (Afanas'ev and Stesmans, 2000), and MgO's barriers on GaN are 2.3 eV for holes and 0.1 for electrons, against a measured 1.2 and 2.8 (Supardan and colleagues, 2019)."], "quench_ps": 13.8, "partly_crystallised": false, "strongest_bragg_peak_of_the_cations": 0.229, "barriers_ev": {"electrons": 1.908, "holes": 0.701}, "r2scan_gap_at_one_k_point_ev": 1.704, "largest_force_left_ev_angstrom": 0.06, "structure_from_learned_potential": {"lattice_angstrom": [[9.567, 5.524, 0.0], [-9.567, 5.524, 0.0], [0.0, 0.0, 50.492]], "sites_fractional": [["Ga", 0.0093, 0.5149, 0.5586], ["Ga", 0.1963, 0.8443, 0.5565], ["Ga", 0.0047, 0.0049, 0.5565], ["Ga", 0.1641, 0.3341, 0.5545], ["Ga", 0.3417, 0.6661, 0.5556], ["Ga", 0.3345, 0.1757, 0.5573], ["Ga", 0.5049, 0.4983, 0.5552], ["Ga", 0.672, 0.8365, 0.5538], ["Ga", 0.4819, 0.9885, 0.5538], ["Ga", 0.671, 0.3331, 0.5587], ["Ga", 0.8389, 0.6676, 0.5487], ["Ga", 0.8329, 0.1688, 0.5558], ["N", 0.1781, 0.6717, 0.5429], ["N", 0.3339, 0.0152, 0.5401], ["N", 0.1662, 0.1687, 0.5426], ["N", 0.336, 0.497, 0.5429], ["N", 0.5039, 0.8333, 0.5422], ["N", 0.5078, 0.3361, 0.5434], ["N", 0.6715, 0.6684, 0.5418], ["N", 0.8378, 0.0025, 0.5428], ["N", 0.6604, 0.1588, 0.5445], ["N", 0.8369, 0.4997, 0.5432], ["N", 0.012, 0.8367, 0.5465], ["N", 0.9981, 0.3409, 0.5437], ["Ga", 0.1677, 0.6667, 0.5045], ["Ga", 0.3334, 0.0025, 0.503], ["Ga", 0.1678, 0.1672, 0.5043], ["Ga", 0.3334, 0.4994, 0.5042], ["Ga", 0.4998, 0.8332, 0.5038], ["Ga", 0.5009, 0.3326, 0.5049], ["Ga", 0.6653, 0.6663, 0.5031], ["Ga", 0.8342, 0.001, 0.5042], ["Ga", 0.6655, 0.1656, 0.505], ["Ga", 0.8334, 0.4968, 0.5041], ["Ga", 0.0042, 0.8364, 0.5043], ["Ga", 0.9997, 0.3348, 0.5048], ["N", 0.0, 0.5, 0.4916], ["N", 0.1667, 0.8333, 0.4916], ["N", 0.0, 0.0, 0.4916], ["N", 0.1667, 0.3333, 0.4916], ["N", 0.3333, 0.6667, 0.4916], ["N", 0.3333, 0.1667, 0.4916], ["N", 0.5, 0.5, 0.4916], ["N", 0.6667, 0.8333, 0.4916], ["N", 0.5, 0.0, 0.4916], ["N", 0.6667, 0.3333, 0.4916], ["N", 0.8333, 0.6667, 0.4916], ["N", 0.8333, 0.1667, 0.4916], ["Ga", 0.0, 0.5, 0.4528], ["Ga", 0.1667, 0.8333, 0.4528], ["Ga", 0.0, 0.0, 0.4528], ["Ga", 0.1667, 0.3333, 0.4528], ["Ga", 0.3333, 0.6667, 0.4528], ["Ga", 0.3333, 0.1667, 0.4528], ["Ga", 0.5, 0.5, 0.4528], ["Ga", 0.6667, 0.8333, 0.4528], ["Ga", 0.5, 0.0, 0.4528], ["Ga", 0.6667, 0.3333, 0.4528], ["Ga", 0.8333, 0.6667, 0.4528], ["Ga", 0.8333, 0.1667, 0.4528], ["N", 0.1667, 0.6667, 0.4401], ["N", 0.3333, 1.0, 0.4401], ["N", 0.1667, 0.1667, 0.4401], ["N", 0.3333, 0.5, 0.4401], ["N", 0.5, 0.8333, 0.4401], ["N", 0.5, 0.3333, 0.4401], ["N", 0.6667, 0.6667, 0.4401], ["N", 0.8333, 1.0, 0.4401], ["N", 0.6667, 0.1667, 0.4401], ["N", 0.8333, 0.5, 0.4401], ["N", 0.0, 0.8333, 0.4401], ["N", 1.0, 0.3333, 0.4401], ["Ga", 0.1667, 0.6667, 0.4014], ["Ga", 0.3333, 1.0, 0.4014], ["Ga", 0.1667, 0.1667, 0.4014], ["Ga", 0.3333, 0.5, 0.4014], ["Ga", 0.5, 0.8333, 0.4014], ["Ga", 0.5, 0.3333, 0.4014], ["Ga", 0.6667, 0.6667, 0.4014], ["Ga", 0.8333, 1.0, 0.4014], ["Ga", 0.6667, 0.1667, 0.4014], ["Ga", 0.8333, 0.5, 0.4014], ["Ga", 0.0, 0.8333, 0.4014], ["Ga", 1.0, 0.3333, 0.4014], ["N", 0.0, 0.5, 0.3887], ["N", 0.1667, 0.8333, 0.3887], ["N", 0.0, 0.0, 0.3887], ["N", 0.1667, 0.3333, 0.3887], ["N", 0.3333, 0.6667, 0.3887], ["N", 0.3333, 0.1667, 0.3887], ["N", 0.5, 0.5, 0.3887], ["N", 0.6667, 0.8333, 0.3887], ["N", 0.5, 0.0, 0.3887], ["N", 0.6667, 0.3333, 0.3887], ["N", 0.8333, 0.6667, 0.3887], ["N", 0.8333, 0.1667, 0.3887], ["Ga", 0.0, 0.5, 0.3499], ["Ga", 0.1667, 0.8333, 0.3499], ["Ga", 0.0, 0.0, 0.3499], ["Ga", 0.1667, 0.3333, 0.3499], ["Ga", 0.3333, 0.6667, 0.3499], ["Ga", 0.3333, 0.1667, 0.3499], ["Ga", 0.5, 0.5, 0.3499], ["Ga", 0.6667, 0.8333, 0.3499], ["Ga", 0.5, 0.0, 0.3499], ["Ga", 0.6667, 0.3333, 0.3499], ["Ga", 0.8333, 0.6667, 0.3499], ["Ga", 0.8333, 0.1667, 0.3499], ["N", 0.1667, 0.6667, 0.3373], ["N", 0.3333, 1.0, 0.3373], ["N", 0.1667, 0.1667, 0.3373], ["N", 0.3333, 0.5, 0.3373], ["N", 0.5, 0.8333, 0.3373], ["N", 0.5, 0.3333, 0.3373], ["N", 0.6667, 0.6667, 0.3373], ["N", 0.8333, 1.0, 0.3373], ["N", 0.6667, 0.1667, 0.3373], ["N", 0.8333, 0.5, 0.3373], ["N", 0.0, 0.8333, 0.3373], ["N", 1.0, 0.3333, 0.3373], ["H", 0.3333, 1.0, 0.3171], ["H", 0.1667, 0.1667, 0.3171], ["H", 0.3333, 0.5, 0.3171], ["H", 0.5, 0.8333, 0.3171], ["H", 0.6667, 0.6667, 0.3171], ["H", 0.6667, 0.1667, 0.3171], ["H", 0.8333, 0.5, 0.3171], ["H", 0.0, 0.8333, 0.3171], ["H", 1.0, 0.3333, 0.3171], ["Ga", 0.9998, 0.5035, 0.9978], ["Ga", 0.1723, 0.8364, 0.998], ["Ga", 0.9998, 0.9958, 0.0014], ["Ga", 0.1645, 0.328, 0.0014], ["Ga", 0.332, 0.6623, 0.9991], ["Ga", 0.3327, 0.1657, 0.0015], ["Ga", 0.5001, 0.5021, 0.0066], ["Ga", 0.6686, 0.836, 0.9957], ["Ga", 0.5006, 0.9995, 0.0017], ["Ga", 0.6711, 0.333, 0.9989], ["Ga", 0.8288, 0.6624, 0.9973], ["Ga", 0.8353, 0.1673, 0.0006], ["N", 0.1684, 0.6676, 0.0121], ["N", 0.3364, 0.0029, 0.0134], ["N", 0.1663, 0.1639, 0.0142], ["N", 0.3299, 0.4942, 0.0138], ["N", 0.5009, 0.8313, 0.0117], ["N", 0.5036, 0.3344, 0.0119], ["N", 0.6665, 0.6706, 0.0121], ["N", 0.8331, 0.999, 0.0122], ["N", 0.6684, 0.1677, 0.0133], ["N", 0.8318, 0.4986, 0.0121], ["N", 0.9983, 0.8276, 0.0117], ["N", 0.0011, 0.3355, 0.0121], ["Ga", 0.1666, 0.6669, 0.0505], ["Ga", 0.333, 0.9991, 0.0517], ["Ga", 0.1663, 0.1662, 0.0522], ["Ga", 0.3314, 0.4997, 0.0524], ["Ga", 0.5007, 0.8325, 0.0506], ["Ga", 0.5011, 0.332, 0.0519], ["Ga", 0.6696, 0.6701, 0.0513], ["Ga", 0.8328, 0.9995, 0.0509], ["Ga", 0.6671, 0.167, 0.0516], ["Ga", 0.8337, 0.5002, 0.0506], ["Ga", 0.0002, 0.8318, 0.0506], ["Ga", 0.9998, 0.3344, 0.051], ["N", 0.0, 0.5, 0.0641], ["N", 0.1667, 0.8333, 0.0641], ["N", 0.0, 0.0, 0.0641], ["N", 0.1667, 0.3333, 0.0641], ["N", 0.3333, 0.6667, 0.0641], ["N", 0.3333, 0.1667, 0.0641], ["N", 0.5, 0.5, 0.0641], ["N", 0.6667, 0.8333, 0.0641], ["N", 0.5, 0.0, 0.0641], ["N", 0.6667, 0.3333, 0.0641], ["N", 0.8333, 0.6667, 0.0641], ["N", 0.8333, 0.1667, 0.0641], ["Ga", 0.0, 0.5, 0.1029], ["Ga", 0.1667, 0.8333, 0.1029], ["Ga", 0.0, 0.0, 0.1029], ["Ga", 0.1667, 0.3333, 0.1029], ["Ga", 0.3333, 0.6667, 0.1029], ["Ga", 0.3333, 0.1667, 0.1029], ["Ga", 0.5, 0.5, 0.1029], ["Ga", 0.6667, 0.8333, 0.1029], ["Ga", 0.5, 0.0, 0.1029], ["Ga", 0.6667, 0.3333, 0.1029], ["Ga", 0.8333, 0.6667, 0.1029], ["Ga", 0.8333, 0.1667, 0.1029], ["N", 0.1667, 0.6667, 0.1156], ["N", 0.3333, 1.0, 0.1156], ["N", 0.1667, 0.1667, 0.1156], ["N", 0.3333, 0.5, 0.1156], ["N", 0.5, 0.8333, 0.1156], ["N", 0.5, 0.3333, 0.1156], ["N", 0.6667, 0.6667, 0.1156], ["N", 0.8333, 1.0, 0.1156], ["N", 0.6667, 0.1667, 0.1156], ["N", 0.8333, 0.5, 0.1156], ["N", 0.0, 0.8333, 0.1156], ["N", 1.0, 0.3333, 0.1156], ["Ga", 0.1667, 0.6667, 0.1543], ["Ga", 0.3333, 1.0, 0.1543], ["Ga", 0.1667, 0.1667, 0.1543], ["Ga", 0.3333, 0.5, 0.1543], ["Ga", 0.5, 0.8333, 0.1543], ["Ga", 0.5, 0.3333, 0.1543], ["Ga", 0.6667, 0.6667, 0.1543], ["Ga", 0.8333, 1.0, 0.1543], ["Ga", 0.6667, 0.1667, 0.1543], ["Ga", 0.8333, 0.5, 0.1543], ["Ga", 0.0, 0.8333, 0.1543], ["Ga", 1.0, 0.3333, 0.1543], ["N", 0.0, 0.5, 0.167], ["N", 0.1667, 0.8333, 0.167], ["N", 0.0, 0.0, 0.167], ["N", 0.1667, 0.3333, 0.167], ["N", 0.3333, 0.6667, 0.167], ["N", 0.3333, 0.1667, 0.167], ["N", 0.5, 0.5, 0.167], ["N", 0.6667, 0.8333, 0.167], ["N", 0.5, 0.0, 0.167], ["N", 0.6667, 0.3333, 0.167], ["N", 0.8333, 0.6667, 0.167], ["N", 0.8333, 0.1667, 0.167], ["Ga", 0.0, 0.5, 0.2057], ["Ga", 0.1667, 0.8333, 0.2057], ["Ga", 0.0, 0.0, 0.2057], ["Ga", 0.1667, 0.3333, 0.2057], ["Ga", 0.3333, 0.6667, 0.2057], ["Ga", 0.3333, 0.1667, 0.2057], ["Ga", 0.5, 0.5, 0.2057], ["Ga", 0.6667, 0.8333, 0.2057], ["Ga", 0.5, 0.0, 0.2057], ["Ga", 0.6667, 0.3333, 0.2057], ["Ga", 0.8333, 0.6667, 0.2057], ["Ga", 0.8333, 0.1667, 0.2057], ["N", 0.1667, 0.6667, 0.2184], ["N", 0.3333, 1.0, 0.2184], ["N", 0.1667, 0.1667, 0.2184], ["N", 0.3333, 0.5, 0.2184], ["N", 0.5, 0.8333, 0.2184], ["N", 0.5, 0.3333, 0.2184], ["N", 0.6667, 0.6667, 0.2184], ["N", 0.8333, 1.0, 0.2184], ["N", 0.6667, 0.1667, 0.2184], ["N", 0.8333, 0.5, 0.2184], ["N", 0.0, 0.8333, 0.2184], ["N", 1.0, 0.3333, 0.2184], ["H", 0.3333, 1.0, 0.2386], ["H", 0.1667, 0.1667, 0.2386], ["H", 0.3333, 0.5, 0.2386], ["H", 0.5, 0.8333, 0.2386], ["H", 0.6667, 0.6667, 0.2386], ["H", 0.6667, 0.1667, 0.2386], ["H", 0.8333, 0.5, 0.2386], ["H", 0.0, 0.8333, 0.2386], ["H", 1.0, 0.3333, 0.2386], ["Sr", 0.5708, 0.4383, 0.8177], ["O", 0.4397, 0.9625, 0.6904], ["O", 0.7892, 0.0467, 0.7749], ["O", 0.6574, 0.2959, 0.9614], ["O", 0.1198, 0.801, 0.6507], ["Sr", 0.6615, 0.4101, 0.6847], ["O", 0.9219, 0.4701, 0.816], ["Sr", 0.58, 0.103, 0.8767], ["O", 0.8557, 0.1613, 0.5925], ["O", 0.814, 0.17, 0.9636], ["Sr", 0.9553, 0.7601, 0.728], ["Si", 0.4554, 0.6358, 0.8074], ["O", 0.4349, 0.2382, 0.7875], ["Sr", 0.9047, 0.4905, 0.8655], ["Sr", 0.2933, 0.8484, 0.8331], ["O", 0.3816, 0.6517, 0.5912], ["Si", 0.3257, 0.3597, 0.6927], ["O", 0.6626, 0.8054, 0.5901], ["O", 0.4488, 0.8013, 0.8864], ["O", 0.4147, 0.5287, 0.6884], ["O", 0.3775, 0.3056, 0.8532], ["O", 0.8906, 0.0023, 0.8811], ["O", 0.1154, 0.5595, 0.6554], ["O", 0.3467, 0.9006, 0.5829], ["O", 0.2254, 0.6056, 0.7439], ["O", 0.0347, 0.9262, 0.7731], ["O", 0.5411, 0.7972, 0.7222], ["Sr", 0.429, 0.818, 0.7623], ["Sr", 0.2602, 0.0205, 0.679], ["Si", 0.1676, 0.162, 0.9541], ["Sr", 0.6445, 0.7401, 0.6819], ["O", 0.5353, 0.4997, 0.8875], ["O", 0.8467, 0.8792, 0.6552], ["Si", 0.2854, 0.7648, 0.8883], ["Sr", 0.1819, 0.2119, 0.8153], ["O", 0.8761, 0.5637, 0.6543], ["Si", 0.9181, 0.1837, 0.7613], ["O", 0.4551, 0.2266, 0.8975], ["O", 0.8901, 0.0581, 0.8289], ["Sr", 0.3399, 0.5164, 0.8624], ["O", 0.3431, 0.6252, 0.9647], ["Si", 0.5506, 0.0334, 0.666], ["O", 0.5688, 0.1855, 0.658], ["Sr", 0.1758, 0.1586, 0.7406], ["O", 0.2899, 0.9511, 0.7831], ["Si", 0.1279, 0.9002, 0.794], ["O", 0.1347, 0.3087, 0.5909], ["O", 0.7193, 0.6173, 0.7139], ["Sr", 0.6649, 0.4792, 0.9296], ["Sr", 0.1844, 0.0908, 0.8779], ["O", 0.0719, 0.2403, 0.7753], ["Sr", 0.8019, 0.8616, 0.7977], ["O", 0.8542, 0.6197, 0.8985], ["Sr", 0.7531, 0.7202, 0.8699], ["Sr", 0.1315, 0.4972, 0.7853], ["O", 0.3218, 0.2687, 0.6664], ["Sr", 0.6862, 0.355, 0.7535], ["O", 0.6524, 0.1191, 0.9217], ["O", 0.0571, 0.6596, 0.6977], ["O", 0.1671, 0.3145, 0.7019], ["O", 0.6386, 0.3585, 0.8595], ["Si", 0.5277, 0.6653, 0.6027], ["Sr", 0.9715, 0.0942, 0.682], ["O", 0.2908, 0.9163, 0.8821], ["O", 0.3378, 0.1962, 0.5928], ["Sr", 0.861, 0.0209, 0.9323], ["Si", 0.9219, 0.1256, 0.859], ["O", 0.5071, 0.0746, 0.8168], ["Si", 0.6695, 0.1586, 0.9528], ["O", 0.5256, 0.5245, 0.5917], ["O", 0.0271, 0.0222, 0.965], ["O", 0.8448, 0.6531, 0.8318], ["O", 0.065, 0.7283, 0.7983], ["Sr", 0.7254, 0.9611, 0.6292], ["Sr", 0.0103, 0.4137, 0.7166], ["O", 0.0915, 0.2433, 0.8595], ["O", 0.6983, 0.0388, 0.6737], ["Sr", 0.9002, 0.3924, 0.6232], ["O", 0.9999, 0.1869, 0.6346], ["Sr", 0.2651, 0.7336, 0.6212], ["O", 0.891, 0.3173, 0.7652], ["O", 0.4901, 0.9394, 0.6387], ["O", 0.3168, 0.1837, 0.965], ["O", 0.0352, 0.5769, 0.5926], ["Sr", 0.3237, 0.3587, 0.623], ["Si", 0.0384, 0.6451, 0.6657], ["Sr", 0.0118, 0.7067, 0.9381], ["O", 0.1507, 0.973, 0.8227], ["O", 0.525, 0.0233, 0.9649], ["O", 0.0835, 0.9846, 0.708], ["O", 0.6967, 0.323, 0.5935], ["Si", 0.4478, 0.0981, 0.7886], ["O", 0.1578, 0.1416, 0.9225], ["Si", 0.9017, 0.6006, 0.807], ["O", 0.9988, 0.5121, 0.9621], ["Sr", 0.3162, 0.6915, 0.6989], ["Sr", 0.3563, 0.0436, 0.9334], ["O", 0.6834, 0.8534, 0.96], ["Sr", 0.9162, 0.7735, 0.6263], ["Sr", 0.7731, 0.1916, 0.8116], ["O", 0.8257, 0.2017, 0.8617], ["O", 0.5424, 0.0965, 0.764], ["O", 0.5353, 0.674, 0.6341], ["Sr", 0.491, 0.1329, 0.6122], ["O", 0.3407, 0.4672, 0.8081], ["O", 0.1559, 0.2964, 0.9643], ["Sr", 0.1537, 0.4786, 0.9393], ["O", 0.5568, 0.6615, 0.8331], ["O", 0.794, 0.5641, 0.7825], ["Si", 0.5032, 0.3484, 0.8752], ["O", 0.1934, 0.6474, 0.8654], ["Sr", 0.5151, 0.5739, 0.7371], ["Si", 0.0016, 0.1682, 0.6034], ["O", 0.5546, 0.6881, 0.7812], ["O", 0.7979, 0.6378, 0.9623], ["O", 0.2242, 0.7045, 0.9173], ["O", 0.2048, 0.8698, 0.9631], ["O", 0.9232, 0.1529, 0.7298], ["O", 0.9937, 0.0217, 0.5934], ["O", 0.7582, 0.3193, 0.7133], ["Sr", 0.6637, 0.0603, 0.7224], ["O", 0.3601, 0.7104, 0.8072], ["Sr", 0.479, 0.8109, 0.9379], ["O", 0.403, 0.3221, 0.7171]]}, "structure_after_r2scan": {"lattice_angstrom": [[9.567, 5.524, 0.0], [-9.567, 5.524, 0.0], [0.0, 0.0, 50.492]], "sites_fractional": [["Ga", 0.0082, 0.5153, 0.5584], ["Ga", 0.1941, 0.8435, 0.5567], ["Ga", 0.0032, 0.0044, 0.5567], ["Ga", 0.1627, 0.3333, 0.5548], ["Ga", 0.3396, 0.665, 0.5553], ["Ga", 0.333, 0.1751, 0.5577], ["Ga", 0.5035, 0.4977, 0.5553], ["Ga", 0.6702, 0.8361, 0.5541], ["Ga", 0.4802, 0.988, 0.5542], ["Ga", 0.6698, 0.3323, 0.5589], ["Ga", 0.8374, 0.6668, 0.5492], ["Ga", 0.8312, 0.1679, 0.5558], ["N", 0.177, 0.6718, 0.5428], ["N", 0.3326, 0.0145, 0.5403], ["N", 0.1649, 0.1683, 0.5427], ["N", 0.3343, 0.4957, 0.5428], ["N", 0.5024, 0.8331, 0.5423], ["N", 0.5065, 0.3356, 0.5435], ["N", 0.6705, 0.6685, 0.542], ["N", 0.8363, 0.0016, 0.5429], ["N", 0.6592, 0.1583, 0.5445], ["N", 0.8354, 0.4991, 0.5432], ["N", 0.0105, 0.8364, 0.5464], ["N", 0.9972, 0.3404, 0.5437], ["Ga", 0.1677, 0.6669, 0.5045], ["Ga", 0.3333, 0.0026, 0.5032], ["Ga", 0.1677, 0.1672, 0.5045], ["Ga", 0.333, 0.499, 0.5043], ["Ga", 0.4998, 0.8334, 0.5039], ["Ga", 0.5007, 0.3325, 0.5051], ["Ga", 0.6653, 0.6663, 0.5033], ["Ga", 0.834, 0.0009, 0.5043], ["Ga", 0.6651, 0.1653, 0.5052], ["Ga", 0.8332, 0.4969, 0.5042], ["Ga", 0.0042, 0.8364, 0.5045], ["Ga", 0.9997, 0.3348, 0.5049], ["N", 0.0, 0.5, 0.4916], ["N", 0.1667, 0.8333, 0.4916], ["N", 0.0, 0.0, 0.4916], ["N", 0.1667, 0.3333, 0.4916], ["N", 0.3333, 0.6667, 0.4916], ["N", 0.3333, 0.1667, 0.4916], ["N", 0.5, 0.5, 0.4916], ["N", 0.6667, 0.8333, 0.4916], ["N", 0.5, 0.0, 0.4916], ["N", 0.6667, 0.3333, 0.4916], ["N", 0.8333, 0.6667, 0.4916], ["N", 0.8333, 0.1667, 0.4916], ["Ga", 0.0, 0.5, 0.4528], ["Ga", 0.1667, 0.8333, 0.4528], ["Ga", 0.0, 0.0, 0.4528], ["Ga", 0.1667, 0.3333, 0.4528], ["Ga", 0.3333, 0.6667, 0.4528], ["Ga", 0.3333, 0.1667, 0.4528], ["Ga", 0.5, 0.5, 0.4528], ["Ga", 0.6667, 0.8333, 0.4528], ["Ga", 0.5, 0.0, 0.4528], ["Ga", 0.6667, 0.3333, 0.4528], ["Ga", 0.8333, 0.6667, 0.4528], ["Ga", 0.8333, 0.1667, 0.4528], ["N", 0.1667, 0.6667, 0.4401], ["N", 0.3333, 1.0, 0.4401], ["N", 0.1667, 0.1667, 0.4401], ["N", 0.3333, 0.5, 0.4401], ["N", 0.5, 0.8333, 0.4401], ["N", 0.5, 0.3333, 0.4401], ["N", 0.6667, 0.6667, 0.4401], ["N", 0.8333, 1.0, 0.4401], ["N", 0.6667, 0.1667, 0.4401], ["N", 0.8333, 0.5, 0.4401], ["N", 0.0, 0.8333, 0.4401], ["N", 1.0, 0.3333, 0.4401], ["Ga", 0.1667, 0.6667, 0.4014], ["Ga", 0.3333, 1.0, 0.4014], ["Ga", 0.1667, 0.1667, 0.4014], ["Ga", 0.3333, 0.5, 0.4014], ["Ga", 0.5, 0.8333, 0.4014], ["Ga", 0.5, 0.3333, 0.4014], ["Ga", 0.6667, 0.6667, 0.4014], ["Ga", 0.8333, 1.0, 0.4014], ["Ga", 0.6667, 0.1667, 0.4014], ["Ga", 0.8333, 0.5, 0.4014], ["Ga", 0.0, 0.8333, 0.4014], ["Ga", 1.0, 0.3333, 0.4014], ["N", 0.0, 0.5, 0.3887], ["N", 0.1667, 0.8333, 0.3887], ["N", 0.0, 0.0, 0.3887], ["N", 0.1667, 0.3333, 0.3887], ["N", 0.3333, 0.6667, 0.3887], ["N", 0.3333, 0.1667, 0.3887], ["N", 0.5, 0.5, 0.3887], ["N", 0.6667, 0.8333, 0.3887], ["N", 0.5, 0.0, 0.3887], ["N", 0.6667, 0.3333, 0.3887], ["N", 0.8333, 0.6667, 0.3887], ["N", 0.8333, 0.1667, 0.3887], ["Ga", 0.0, 0.5, 0.3499], ["Ga", 0.1667, 0.8333, 0.3499], ["Ga", 0.0, 0.0, 0.3499], ["Ga", 0.1667, 0.3333, 0.3499], ["Ga", 0.3333, 0.6667, 0.3499], ["Ga", 0.3333, 0.1667, 0.3499], ["Ga", 0.5, 0.5, 0.3499], ["Ga", 0.6667, 0.8333, 0.3499], ["Ga", 0.5, 0.0, 0.3499], ["Ga", 0.6667, 0.3333, 0.3499], ["Ga", 0.8333, 0.6667, 0.3499], ["Ga", 0.8333, 0.1667, 0.3499], ["N", 0.1667, 0.6667, 0.3373], ["N", 0.3333, 1.0, 0.3373], ["N", 0.1667, 0.1667, 0.3373], ["N", 0.3333, 0.5, 0.3373], ["N", 0.5, 0.8333, 0.3373], ["N", 0.5, 0.3333, 0.3373], ["N", 0.6667, 0.6667, 0.3373], ["N", 0.8333, 1.0, 0.3373], ["N", 0.6667, 0.1667, 0.3373], ["N", 0.8333, 0.5, 0.3373], ["N", 0.0, 0.8333, 0.3373], ["N", 1.0, 0.3333, 0.3373], ["H", 0.3333, 1.0, 0.3171], ["H", 0.1667, 0.1667, 0.3171], ["H", 0.3333, 0.5, 0.3171], ["H", 0.5, 0.8333, 0.3171], ["H", 0.6667, 0.6667, 0.3171], ["H", 0.6667, 0.1667, 0.3171], ["H", 0.8333, 0.5, 0.3171], ["H", 0.0, 0.8333, 0.3171], ["H", 1.0, 0.3333, 0.3171], ["Ga", 0.9989, 0.5017, 0.9981], ["Ga", 0.1661, 0.8348, 0.9986], ["Ga", 0.998, 0.9963, 0.0013], ["Ga", 0.1638, 0.3289, 0.0016], ["Ga", 0.3318, 0.6629, 0.9994], ["Ga", 0.3301, 0.1649, 0.0005], ["Ga", 0.4992, 0.5024, 0.0062], ["Ga", 0.6683, 0.8357, 0.9964], ["Ga", 0.498, 0.9979, 0.0022], ["Ga", 0.6691, 0.3321, 0.9987], ["Ga", 0.8239, 0.659, 0.998], ["Ga", 0.8325, 0.1665, 0.0005], ["N", 0.1672, 0.6675, 0.0121], ["N", 0.3334, 0.0021, 0.0131], ["N", 0.1658, 0.1641, 0.0141], ["N", 0.3294, 0.4949, 0.0139], ["N", 0.5002, 0.8311, 0.0121], ["N", 0.5012, 0.3334, 0.0115], ["N", 0.6645, 0.6702, 0.0128], ["N", 0.8322, 0.9999, 0.0124], ["N", 0.6661, 0.1669, 0.0134], ["N", 0.8306, 0.4964, 0.0124], ["N", 0.9932, 0.8267, 0.0121], ["N", 0.9992, 0.3337, 0.0123], ["Ga", 0.1665, 0.6669, 0.0506], ["Ga", 0.3326, 0.9995, 0.0515], ["Ga", 0.1663, 0.1661, 0.052], ["Ga", 0.3315, 0.4998, 0.0524], ["Ga", 0.5006, 0.8325, 0.0507], ["Ga", 0.5007, 0.3318, 0.0515], ["Ga", 0.669, 0.6699, 0.0515], ["Ga", 0.8327, 0.9997, 0.051], ["Ga", 0.667, 0.1671, 0.0516], ["Ga", 0.8335, 0.4998, 0.0507], ["Ga", 0.9992, 0.8318, 0.0507], ["Ga", 0.9993, 0.334, 0.051], ["N", 0.0, 0.5, 0.0641], ["N", 0.1667, 0.8333, 0.0641], ["N", 0.0, 0.0, 0.0641], ["N", 0.1667, 0.3333, 0.0641], ["N", 0.3333, 0.6667, 0.0641], ["N", 0.3333, 0.1667, 0.0641], ["N", 0.5, 0.5, 0.0641], ["N", 0.6667, 0.8333, 0.0641], ["N", 0.5, 0.0, 0.0641], ["N", 0.6667, 0.3333, 0.0641], ["N", 0.8333, 0.6667, 0.0641], ["N", 0.8333, 0.1667, 0.0641], ["Ga", 0.0, 0.5, 0.1029], ["Ga", 0.1667, 0.8333, 0.1029], ["Ga", 0.0, 0.0, 0.1029], ["Ga", 0.1667, 0.3333, 0.1029], ["Ga", 0.3333, 0.6667, 0.1029], ["Ga", 0.3333, 0.1667, 0.1029], ["Ga", 0.5, 0.5, 0.1029], ["Ga", 0.6667, 0.8333, 0.1029], ["Ga", 0.5, 0.0, 0.1029], ["Ga", 0.6667, 0.3333, 0.1029], ["Ga", 0.8333, 0.6667, 0.1029], ["Ga", 0.8333, 0.1667, 0.1029], ["N", 0.1667, 0.6667, 0.1156], ["N", 0.3333, 1.0, 0.1156], ["N", 0.1667, 0.1667, 0.1156], ["N", 0.3333, 0.5, 0.1156], ["N", 0.5, 0.8333, 0.1156], ["N", 0.5, 0.3333, 0.1156], ["N", 0.6667, 0.6667, 0.1156], ["N", 0.8333, 1.0, 0.1156], ["N", 0.6667, 0.1667, 0.1156], ["N", 0.8333, 0.5, 0.1156], ["N", 0.0, 0.8333, 0.1156], ["N", 1.0, 0.3333, 0.1156], ["Ga", 0.1667, 0.6667, 0.1543], ["Ga", 0.3333, 1.0, 0.1543], ["Ga", 0.1667, 0.1667, 0.1543], ["Ga", 0.3333, 0.5, 0.1543], ["Ga", 0.5, 0.8333, 0.1543], ["Ga", 0.5, 0.3333, 0.1543], ["Ga", 0.6667, 0.6667, 0.1543], ["Ga", 0.8333, 1.0, 0.1543], ["Ga", 0.6667, 0.1667, 0.1543], ["Ga", 0.8333, 0.5, 0.1543], ["Ga", 0.0, 0.8333, 0.1543], ["Ga", 1.0, 0.3333, 0.1543], ["N", 0.0, 0.5, 0.167], ["N", 0.1667, 0.8333, 0.167], ["N", 0.0, 0.0, 0.167], ["N", 0.1667, 0.3333, 0.167], ["N", 0.3333, 0.6667, 0.167], ["N", 0.3333, 0.1667, 0.167], ["N", 0.5, 0.5, 0.167], ["N", 0.6667, 0.8333, 0.167], ["N", 0.5, 0.0, 0.167], ["N", 0.6667, 0.3333, 0.167], ["N", 0.8333, 0.6667, 0.167], ["N", 0.8333, 0.1667, 0.167], ["Ga", 0.0, 0.5, 0.2057], ["Ga", 0.1667, 0.8333, 0.2057], ["Ga", 0.0, 0.0, 0.2057], ["Ga", 0.1667, 0.3333, 0.2057], ["Ga", 0.3333, 0.6667, 0.2057], ["Ga", 0.3333, 0.1667, 0.2057], ["Ga", 0.5, 0.5, 0.2057], ["Ga", 0.6667, 0.8333, 0.2057], ["Ga", 0.5, 0.0, 0.2057], ["Ga", 0.6667, 0.3333, 0.2057], ["Ga", 0.8333, 0.6667, 0.2057], ["Ga", 0.8333, 0.1667, 0.2057], ["N", 0.1667, 0.6667, 0.2184], ["N", 0.3333, 1.0, 0.2184], ["N", 0.1667, 0.1667, 0.2184], ["N", 0.3333, 0.5, 0.2184], ["N", 0.5, 0.8333, 0.2184], ["N", 0.5, 0.3333, 0.2184], ["N", 0.6667, 0.6667, 0.2184], ["N", 0.8333, 1.0, 0.2184], ["N", 0.6667, 0.1667, 0.2184], ["N", 0.8333, 0.5, 0.2184], ["N", 0.0, 0.8333, 0.2184], ["N", 1.0, 0.3333, 0.2184], ["H", 0.3333, 1.0, 0.2386], ["H", 0.1667, 0.1667, 0.2386], ["H", 0.3333, 0.5, 0.2386], ["H", 0.5, 0.8333, 0.2386], ["H", 0.6667, 0.6667, 0.2386], ["H", 0.6667, 0.1667, 0.2386], ["H", 0.8333, 0.5, 0.2386], ["H", 0.0, 0.8333, 0.2386], ["H", 1.0, 0.3333, 0.2386], ["Sr", 0.5549, 0.4207, 0.8185], ["O", 0.4252, 0.9428, 0.6901], ["O", 0.7735, 0.025, 0.7746], ["O", 0.6481, 0.2875, 0.9616], ["O", 0.1143, 0.7945, 0.6519], ["Sr", 0.6555, 0.4026, 0.6852], ["O", 0.9032, 0.4484, 0.8166], ["Sr", 0.5647, 0.1024, 0.8756], ["O", 0.8519, 0.1592, 0.5923], ["O", 0.8032, 0.1631, 0.9637], ["Sr", 0.9463, 0.7548, 0.7252], ["Si", 0.4403, 0.6179, 0.808], ["O", 0.4086, 0.2142, 0.7894], ["Sr", 0.8858, 0.4769, 0.8663], ["Sr", 0.2644, 0.825, 0.8337], ["O", 0.3748, 0.6489, 0.5908], ["Si", 0.3141, 0.3526, 0.6925], ["O", 0.6559, 0.8048, 0.5905], ["O", 0.4174, 0.733, 0.8896], ["O", 0.4032, 0.5217, 0.6886], ["O", 0.3565, 0.2914, 0.8545], ["O", 0.8716, 0.9805, 0.883], ["O", 0.1109, 0.5532, 0.6545], ["O", 0.3443, 0.9013, 0.5833], ["O", 0.2118, 0.5865, 0.7452], ["O", 0.0199, 0.9016, 0.7703], ["O", 0.526, 0.7848, 0.7232], ["Sr", 0.4118, 0.7994, 0.7637], ["Sr", 0.2623, 0.0236, 0.6782], ["Si", 0.1634, 0.1674, 0.9537], ["Sr", 0.6311, 0.7328, 0.682], ["O", 0.5139, 0.4854, 0.8891], ["O", 0.8349, 0.8697, 0.6552], ["Si", 0.2752, 0.7456, 0.8899], ["Sr", 0.181, 0.197, 0.8144], ["O", 0.8706, 0.5561, 0.654], ["Si", 0.9032, 0.1636, 0.7617], ["O", 0.4328, 0.2125, 0.8988], ["O", 0.8289, 0.0024, 0.8312], ["Sr", 0.3298, 0.5116, 0.863], ["O", 0.3453, 0.6287, 0.965], ["Si", 0.5388, 0.0222, 0.6665], ["O", 0.547, 0.172, 0.6601], ["Sr", 0.1618, 0.1479, 0.7399], ["O", 0.2734, 0.9281, 0.7837], ["Si", 0.1077, 0.8763, 0.7925], ["O", 0.1306, 0.3069, 0.5913], ["O", 0.7069, 0.6099, 0.7132], ["Sr", 0.641, 0.4638, 0.9301], ["Sr", 0.163, 0.0839, 0.8786], ["O", 0.0543, 0.2174, 0.7765], ["Sr", 0.7855, 0.8374, 0.7968], ["O", 0.833, 0.602, 0.8998], ["Sr", 0.7363, 0.7091, 0.8701], ["Sr", 0.1137, 0.4758, 0.7867], ["O", 0.3108, 0.2653, 0.6658], ["Sr", 0.6726, 0.3365, 0.7546], ["O", 0.6379, 0.106, 0.9218], ["O", 0.0448, 0.641, 0.6977], ["O", 0.1558, 0.3077, 0.7019], ["O", 0.6176, 0.3457, 0.8611], ["Si", 0.5206, 0.6633, 0.6026], ["Sr", 0.9645, 0.0866, 0.6816], ["O", 0.3112, 0.9042, 0.8804], ["O", 0.3343, 0.1954, 0.5931], ["Sr", 0.8581, 0.023, 0.9318], ["Si", 0.8897, 0.0907, 0.8588], ["O", 0.4822, 0.0548, 0.8191], ["Si", 0.6579, 0.1495, 0.9527], ["O", 0.5225, 0.5244, 0.5916], ["O", 0.0226, 0.0307, 0.9653], ["O", 0.8338, 0.6344, 0.8334], ["O", 0.043, 0.7045, 0.7976], ["Sr", 0.7221, 0.9604, 0.6295], ["Sr", 0.9971, 0.3993, 0.7181], ["O", 0.0591, 0.2005, 0.8555], ["O", 0.6878, 0.0314, 0.6743], ["Sr", 0.9018, 0.3921, 0.6227], ["O", 0.9915, 0.182, 0.6346], ["Sr", 0.2647, 0.7333, 0.6218], ["O", 0.8749, 0.296, 0.7658], ["O", 0.4869, 0.9365, 0.6382], ["O", 0.3103, 0.1789, 0.9637], ["O", 0.0315, 0.5796, 0.5923], ["Sr", 0.3197, 0.3633, 0.6236], ["Si", 0.0324, 0.6356, 0.6656], ["Sr", 0.9904, 0.6905, 0.9389], ["O", 0.1228, 0.9488, 0.821], ["O", 0.5147, 0.0137, 0.9652], ["O", 0.0789, 0.9802, 0.7063], ["O", 0.6931, 0.3207, 0.5938], ["Si", 0.4276, 0.0779, 0.7903], ["O", 0.1409, 0.1505, 0.9222], ["Si", 0.8823, 0.5787, 0.8079], ["O", 0.9987, 0.5057, 0.9625], ["Sr", 0.3014, 0.6773, 0.6998], ["Sr", 0.3384, 0.0182, 0.9335], ["O", 0.6856, 0.8512, 0.9607], ["Sr", 0.9151, 0.7697, 0.6271], ["Sr", 0.7479, 0.1597, 0.8116], ["O", 0.8062, 0.1792, 0.8624], ["O", 0.5309, 0.0819, 0.7669], ["O", 0.519, 0.6657, 0.634], ["Sr", 0.4874, 0.1333, 0.6131], ["O", 0.3277, 0.4498, 0.8077], ["O", 0.1622, 0.3063, 0.9647], ["Sr", 0.1593, 0.4873, 0.9382], ["O", 0.5425, 0.6407, 0.8334], ["O", 0.7657, 0.5395, 0.7849], ["Si", 0.4814, 0.335, 0.8766], ["O", 0.1648, 0.6263, 0.8691], ["Sr", 0.5023, 0.5626, 0.7372], ["Si", 0.997, 0.1654, 0.6035], ["O", 0.5374, 0.6739, 0.7816], ["O", 0.778, 0.6175, 0.9638], ["O", 0.22, 0.7249, 0.92], ["O", 0.1774, 0.8661, 0.9639], ["O", 0.9129, 0.1373, 0.7302], ["O", 0.9906, 0.0197, 0.5935], ["O", 0.7454, 0.306, 0.7142], ["Sr", 0.6517, 0.0449, 0.7231], ["O", 0.3439, 0.6914, 0.8097], ["Sr", 0.4859, 0.8066, 0.9371], ["O", 0.3899, 0.3118, 0.7166]]}, "definitions": "The barrier for holes is the channel's valence edge less the insulator's, and that for electrons is the insulator's conduction edge less the channel's. By our own rule, the glass's valence edge passes over one filled level for every 20 anions, which in oxides usually puts it 0.2 to 0.7 eV under the highest, and with nitrogen can put it further. Its conduction edge passes over up to as many empty levels that are spread over fewer than ten atoms.", "run_times": ["r²SCAN and HSE06 on the channel's crystal (4 atoms): 11 s on 16 vCPUs (Intel Xeon).", "melt, quench and vibrations of the glass with PET-MAD, 6 runs (106 atoms): 1,825 to 1,887 s each on 4 vCPUs (AMD EPYC).", "r²SCAN relaxation of the glass in the DFT code, 6 runs (106 atoms): 138 to 912 s each on 16 vCPUs (AMD EPYC, Intel Xeon).", "levels of the glass in the DFT code, once with HSE06 and twice with dielectric-dependent PBE0, 6 runs (106 atoms): 237 to 476 s each on 16 vCPUs (AMD EPYC, Intel Xeon).", "melt and quench of the insulator on the channel with PET-MAD, 10 runs (292 atoms): 533 to 1,577 s each on 16 vCPUs (AMD EPYC, Intel Xeon).", "r²SCAN relaxation of the stack in the DFT code, 10 runs (382 atoms): 424 to 1,508 s each on 16 vCPUs (AMD EPYC, Intel Xeon)."]}